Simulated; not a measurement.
{"formula": "Ag2CdO4", "space_group": "I4_1/a", "property": "spin–orbit splittings at the band edges", "method": {"name": "r²SCAN with spin–orbit coupling", "program": "dft", "known_error": "In our tests on 11 semiconductors with no atom heavier than tellurium, r²SCAN's split-off energies were typically 5% under the measured ones (in Carrier and Wei, arXiv:cond-mat/0403409), while its gaps are usually too narrow, and its spin splittings have had only one test against measurement (Sakano et al., arXiv:1205.3005)."}, "notes": ["The bands, and so the gap, were made self-consistent with spin–orbit coupling, with no atom moved.", "The crystal has an inversion, which with time reversal keeps every level twofold, so no band's spins are split.", "Coordinates of k are in the reciprocal axes of the conventional cell.", "The remaining notes are on the crystal's structure and ground state.", "The gap of an oxide of Zn, Cd, In or tetravalent Sn in r²SCAN is often half the real one."], "structure": {"origin_choice": 2, "cell": {"a": 5.874, "c": 10.032}, "sites": [["Ag", "8c", 0, 0, 0], ["Cd", "4b", 0, 0.25, 0.625], ["O", "16f", 0.1541, 0.0503, 0.8245]], "relaxed_in": "r²SCAN", "starting_structure": "a guess, made by putting other elements into another crystal's structure, and relaxing or resizing it with learned potentials"}, "values": {"r²SCAN_gap_without_the_coupling_eV": 1.11, "r²SCAN_gap_with_the_coupling_eV": 1.11, "valence_top_at": "near k = (0.18, 0.09, 0)", "conduction_bottom_at": "Γ", "valence_spin_splitting_meV": 0, "valence_spin_splitting_coefficient_α_eV_Å": 0, "conduction_spin_splitting_meV": 0, "conduction_spin_splitting_coefficient_α_eV_Å": 0}, "ground_state": {"method": "r²SCAN", "program": "dft", "energy_above_hull_meV_per_atom": 0, "magnetic_order": "none"}, "notes_on_the_results": {"notes": ["Without the coupling, neither edge is a threefold level that lies clear of the other bands, so no split-off energy is given."]}, "run_times": {"this_property": ["r²SCAN+SOC single point with band energies (14 atoms, 4×4×4 k-mesh, with a search for the band edges): 2.6 min on 16 vCPUs (Intel Xeon)."]}}